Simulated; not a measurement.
{"series": "Si on the Al site of amorphous Al₂O₃ in a stack of amorphous Al₂O₃ on amorphous InGa₃Zn₂O₈, by its depth at interface 2, amorphous InGa₃Zn₂O₈ over amorphous Al₂O₃", "what_changes": "its depth, and with it the local bonds and strain, and the potential of any built-in field, which in a glass is an accident of this small cell", "about": "These values are gathered from the members' own records, and the series may have further members that aren't given here. A pair of members is compared in the methods that have both. The methods disagree on it if two put it in opposite orders, each by more than any stated margin, and it's otherwise too close to tell if one is within that margin. Signs are counted likewise. A percentage is null where the mean size is within the margin. Agreement between methods doesn't show that they're right.", "quantities": [{"quantity": "the formation energy of charge +1, in eV, with atoms exchanged with their elements and the Fermi level at the valence edge of amorphous InGa₃Zn₂O₈", "methods_and_checks": ["Plane-wave PAW DFT, with waves that fade out about a cutoff of 510 eV and end at 561, the one k-point (¼, ¼, ¼) and 0.01 eV of Gaussian smearing. The meta-GGA r²SCAN and the screened hybrid HSE06 each relaxed all the atoms, at a fixed lattice. Each cell is a periodic stack of 200 to 350 atoms or so, and a charge's images are corrected for in a model of layered dielectrics. Each charge has the lowest form that a search found near that site with the charge kept at the defect. Where a level lies outside the stack's gap, one of its charges is only metastable, and may lie several eV over a form that gives its carrier to the bands. A layer's band edges are calculated apart, in the same functional on a k-mesh, and lined up by the potential at its inner atoms. They are the bulk material's, and lack a thin layer's confinement, though a monolayer's are those of the lone sheet. A crystal's have r²SCAN's shift from spin–orbit coupling, which nothing else has, and a glass's lie in the tails of its bands. Against 10 measured levels of dangling bonds at Si and SiC under SiO₂, HSE06 was 0.58 eV off on average (28% of the gap). That failed our check, as it did no better between like cases than predicting no change. On Si its +1/0 levels were on average 0.31 eV too low (28%), and its 0/−1 levels 0.13 eV too high (12%). On SiC those of a C adatom over a second-layer C, which may not be the measured centre, were 2.01 eV too high (62%). Against 46 measured levels of main-group defects in bulk crystals, placed in the middle of such stacks' channels, HSE06 gave a value for 43, and was 0.13 eV off on average (7% of the gap). That missed our marks, but beat predicting no change between like cases. Against 24 measured levels of transition metals placed likewise, HSE06 was 0.18 eV off on average (13% of the gap). That passed our check. Against 9 measured levels in insulators, which are less surely assigned, HSE06 gave a value for 7, and was 0.54 eV off on average (8% of the insulator's calculated gap), mostly too low. That missed our marks, but beat predicting no change between like cases. Against 36 measured valence offsets at insulators, HSE06 was 0.73 eV off on average (36% of their size), mostly too low. That missed our marks, but beat predicting no change between like cases. HSE06's isotropic hyperfine couplings were a median of 22% from 9 measured ones. That missed our marks, but beat predicting no change between like cases."], "members": [{"member": "5.0 Å into the amorphous Al₂O₃ from interface 2, amorphous InGa₃Zn₂O₈ over amorphous Al₂O₃ (at Al161, which was bonded to five O)", "HSE06": -1.22, "HISS": -1.72, "r²SCAN": -0.25}, {"member": "1.9 Å into the amorphous Al₂O₃ from interface 2, amorphous InGa₃Zn₂O₈ over amorphous Al₂O₃ (at Al160, which was bonded to four O)", "HSE06": -2.3, "HISS": -2.81, "r²SCAN": -1.32}, {"member": "1.2 Å into the amorphous Al₂O₃ from interface 2, amorphous InGa₃Zn₂O₈ over amorphous Al₂O₃ (at Al170, which was bonded to four O)", "HSE06": -2.74, "HISS": -3.28, "r²SCAN": -1.76}, {"member": "0.3 Å into the amorphous Al₂O₃ from interface 2, amorphous InGa₃Zn₂O₈ over amorphous Al₂O₃ (at Al181, which was bonded to four O)", "HSE06": -2.47, "HISS": -3.04, "r²SCAN": -1.47}], "agreement": {"margin": 0.05, "all methods": {"on_each_member's_sign": {"agree": 4, "disagree": 0}, "on_each_pair's_order": {"agree": 6, "disagree": 0}}, "HISS against HSE06": {"on_each_member's_sign": {"agree": 4, "disagree": 0}, "on_each_pair's_order": {"agree": 6, "disagree": 0}, "mean_difference": -0.53, "mean_absolute_difference_as_percent_of_the_mean_size": 24.3, "mean_absolute_difference_in_changes_between_members_as_percent_of_their_mean_size": 5.1}, "r²SCAN against HSE06": {"on_each_member's_sign": {"agree": 4, "disagree": 0}, "on_each_pair's_order": {"agree": 6, "disagree": 0}, "mean_difference": 0.983, "mean_absolute_difference_as_percent_of_the_mean_size": 45.0, "mean_absolute_difference_in_changes_between_members_as_percent_of_their_mean_size": 1.9}}}]}